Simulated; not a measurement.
{"formula": "Ba4MgGe2N6", "space_group": "Fddd", "property": "spin–orbit splittings at the band edges", "method": {"name": "r²SCAN with spin–orbit coupling", "program": "dft", "known_error": "In our tests on 11 semiconductors with no atom heavier than tellurium, r²SCAN's split-off energies were typically 5% under the measured ones (in Carrier and Wei, arXiv:cond-mat/0403409), while its gaps are usually too narrow, and its spin splittings have had only one test against measurement (Sakano et al., arXiv:1205.3005)."}, "notes": ["The bands, and so the gap, were made self-consistent with spin–orbit coupling, with no atom moved.", "The crystal has an inversion, which with time reversal keeps every level twofold, so no band's spins are split.", "Coordinates of k are in the reciprocal axes of the conventional cell.", "The remaining notes are on the crystal's structure and ground state.", "The gap in r²SCAN is typically 20 to 30% too narrow, by our tests."], "structure": {"origin_choice": 2, "cell": {"a": 8.175, "b": 11.362, "c": 20.719}, "sites": [["Ba", "16g", 0.125, 0.125, 0.2936], ["Ba", "16g", 0.125, 0.125, 0.4761], ["Mg", "8a", 0.125, 0.125, 0.125], ["Ge", "16e", 0.4624, 0.125, 0.125], ["N", "16f", 0.125, 0.5011, 0.125], ["N", "32h", 0.0759, 0.3677, 0.4457]], "relaxed_in": "r²SCAN", "starting_structure": "a guess, made by putting other elements into another crystal's structure, and relaxing or resizing it with learned potentials"}, "values": {"r²SCAN_gap_without_the_coupling_eV": 2.25, "r²SCAN_gap_with_the_coupling_eV": 2.26, "valence_top_at": "near k = (0.5, 0, 0.5)", "conduction_bottom_at": "Γ", "valence_spin_splitting_meV": 0, "valence_spin_splitting_coefficient_α_eV_Å": 0, "conduction_spin_splitting_meV": 0, "conduction_spin_splitting_coefficient_α_eV_Å": 0}, "ground_state": {"method": "r²SCAN", "program": "dft", "energy_above_hull_meV_per_atom": 0, "magnetic_order": "none"}, "notes_on_the_results": {"notes": ["Without the coupling, neither edge is a threefold level that lies clear of the other bands, so no split-off energy is given."]}, "run_times": {"this_property": ["r²SCAN+SOC single point with band energies (26 atoms, 24 k-points, with a search for the band edges over many further k-points): 37 s on 16 vCPUs (AMD EPYC)."]}}